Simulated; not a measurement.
{"formula": "NH4PbI3", "space_group": "Pnma", "property": "orbital make-up of the electronic states", "method": {"name": "r²SCAN+rVV10, with Löwdin's projections of the states", "program": "our DFT code", "known_error": "In our tests on 61 crystals, our DFT code and VASP agreed within 0.05 eV on a centre and 1 point on a share nine times in ten, but another choice of orbitals often changes a share by 10 to 60% of itself, and typically moves a centre by 0.1 eV, or by 0.3 for an early metal's d and 0.7 for a metal's p."}, "notes": ["Our DFT code projects the states on free atoms' orbitals, made orthogonal by Löwdin's method, and our own script averages over energy, so counts and shares are approximate.", "A shell's centre is the mean energy of the middle 80% of its filled states, over all its element's atoms, and its marks are the means around their 10% and 90% points. Its count includes its share of the bonds, so a formally empty shell has one too.", "What a shell has below the lowest energy that is counted, as in the 2s bands of N, O and F, is left out, so its count can be short.", "Energies are from the valence-band top, and states are counted down to −12 eV, or −17 for Pb 6s. A shell may have gaps between its marks, so its centre is a mean and needn't be a level. Weight in a distant band can pull a mark far out, and the centre too.", "The shares of the highest filled and the lowest empty state are means over any states that are degenerate with them. Those within 0.3 eV can differ, since a flatter band nearby can outweigh that state.", "The rest of the states lies in shells that aren't named, such as most elements' outer s, or in no orbital, as between the atoms.", "These states are calculated without spin–orbit coupling, which would split I 5p and Pb 6p.", "The remaining notes are on the crystal's structure and ground state.", "Without spin–orbit coupling, the gap in r²SCAN+rVV10 of a halide of Tl or Pb is typically about 10% too narrow.", "With spin–orbit coupling a gap in r²SCAN+rVV10 is usually too narrow, so it needn't be nearer the real one than the gap without."], "caution": "The crystal's structure or ground state is in some doubt; see the notes after the results.", "values": {"filled_shells": {"N 2p": {"electrons_per_atom": 4.2, "centre_eV": -9.19, "lower_mark_eV": -9.3, "upper_mark_eV": -9.1}, "H 1s": {"electrons_per_atom": 0.5, "centre_eV": -9.19, "lower_mark_eV": -9.5, "upper_mark_eV": -7.5}, "Pb 6s": {"electrons_per_atom": 2.0, "centre_eV": -6.84, "lower_mark_eV": -8.7, "upper_mark_eV": -1.3}, "Pb 6p": {"electrons_per_atom": 1.6, "centre_eV": -2.96, "lower_mark_eV": -9.9, "upper_mark_eV": -1.4}, "I 5p": {"electrons_per_atom": 5.4, "centre_eV": -1.46, "lower_mark_eV": -2.7, "upper_mark_eV": -0.5}}, "shares_within_0.3_eV_of_the_valence_band_top_percent": {"I 5p": 85, "Pb 6s": 12, "Pb 6p": 1, "the rest": 1}, "shares_within_0.3_eV_of_the_conduction_band_bottom_percent": {"Pb 6p": 76, "I 5p": 11, "H 1s": 1, "the rest": 11}, "shares_of_the_highest_filled_state_percent": {"I 5p": 86, "Pb 6s": 13, "the rest": 1}, "shares_of_the_lowest_empty_state_percent": {"Pb 6p": 79, "I 5p": 7, "H 1s": 1, "the rest": 13}}, "structure": {"cell": {"a": 10.471, "b": 4.721, "c": 16.996}, "sites": [["N", "4c", 0.0602, 0.25, 0.1762], ["H", "4c", 0.0332, 0.25, 0.1181], ["H", "4c", -0.0197, 0.25, 0.2111], ["H", "8d", 0.1146, 0.0742, 0.1891], ["Pb", "4c", 0.3344, 0.25, 0.9395], ["I", "4c", 0.2154, 0.25, 0.7715], ["I", "4c", 0.3453, 0.25, 0.507], ["I", "4c", 0.472, 0.25, 0.1139]], "relaxed_in": "r²SCAN+rVV10", "starting_structure": "a measured one from the Crystallography Open Database"}, "ground_state": {"method": "r²SCAN+rVV10", "program": "our DFT code", "energy_above_hull_meV_per_atom": 2, "magnetic_order": "none"}, "notes_on_the_results": {"notes": ["The remaining notes are on the crystal's structure and ground state.", "Learned potentials relaxed some other structures of this formula and put them higher, and DFT didn't calculate them, so one may still be lower.", "The ground state's band edges weren't searched for again with spin–orbit coupling, so its gap with that may be too wide."]}, "run_times": {"this_property": ["Our DFT code, r²SCAN+rVV10 single point with density of states (36 atoms, 54 k-points, 288-point k-mesh for the density of states): 2.1 min on 16 vCPUs (AMD EPYC)."]}}